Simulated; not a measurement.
{"formula": "YP3O9", "space_group": "Cc", "property": "refractive index and optical absorption", "method": {"name": "r²SCAN by independent particles, moved to HSE06's gap, without excitons, local fields, phonons or spin–orbit coupling", "program": "dft", "known_error": "In our tests on 54 crystals with direct gaps over 1.2 eV, it missed the refractive index measured below the gap by 3% on average, while Abbe numbers were about a quarter too high, and absorption near the edge was often only half the measured."}, "notes": ["The onsets share the error of HSE06's gap. In our tests on 19 crystals other than halides to which it gave over 6 eV, HSE06 missed the measured gap, mostly an edge of absorption, by 0.65 eV on average, and was usually too narrow.", "The remaining notes are on the crystal's structure and ground state.", "A real form can lie above another if it is made at high pressure or temperature. DFT can also misrank two forms, as r²SCAN puts rutile above anatase, and hcp Co above bcc.", "The gap in r²SCAN is typically 20 to 30% too narrow, by our tests."], "values": {"refractive_index_at_long_wavelengths": 1.55, "electronic_permittivity": 2.4, "refractive_index_at_589_nm": 1.56, "refractive_index_at_589_nm_by_polarisation": {"along b": 1.55, "nearly perpendicular to the ab plane": 1.56, "at 5° from a": 1.57}, "birefringence_at_long_wavelengths": 0.014, "birefringence_at_589_nm": 0.015, "abbe_number": 76, "onset_of_direct_absorption_at_1_per_μm_eV": 8.48, "onset_above_band_gap_eV": 0.82, "onset_of_direct_absorption_at_10_per_μm_eV": 8.65, "direct_absorption_at_589_nm_per_μm": 0, "efficiency_of_an_ideal_solar_cell_0.5_μm_thick_by_direct_absorption_percent": 0.0}, "structure": {"cell": {"a": 14.227, "b": 6.743, "c": 10.08, "beta": 127.59}, "sites": [["Y", "4a", 0, 0.2333, 0], ["P", "4a", 0.152, 0.4115, 0.8349], ["P", "4a", 0.2573, 0.0822, 0.7734], ["P", "4a", 0.3469, 0.3949, 0.6624], ["O", "4a", 0.068, 0.3182, 0.858], ["O", "4a", 0.1026, 0.4898, 0.1725], ["O", "4a", 0.1362, 0.013, 0.6322], ["O", "4a", 0.2289, 0.4285, 0.4777], ["O", "4a", 0.2505, 0.2528, 0.8774], ["O", "4a", 0.3174, 0.1855, 0.7001], ["O", "4a", 0.3438, 0.0665, 0.3964], ["O", "4a", 0.3603, 0.4527, 0.2798], ["O", "4a", 0.4488, 0.3687, 0.6583]], "relaxed_in": "r²SCAN", "starting_structure": "a calculated one from the Materials Project"}, "ground_state": {"method": "r²SCAN", "program": "dft", "energy_above_hull_meV_per_atom": 12, "magnetic_order": "none"}, "notes_on_the_results": {"notes": ["Every transition is moved up by 1.17 eV, which makes the least direct gap 7.71 eV, as in HSE06. The band gap in HSE06 is 7.66 eV, and without phonons nothing is absorbed between the two.", "The transition across r²SCAN's least direct gap, at Γ, is weak: its Kane energy 2|p|²/m is 0.07 eV, as a mean over polarisations. The first transition at that point whose mean Kane energy is 1 eV or more lies 1.10 eV higher.", "Direct absorption that is under 1 per μm, but can still matter in a thick piece, begins at the least direct gap of 7.71 eV.", "The polarisations' onsets lie close together: their spread, from where one reaches 1 per μm to where all do, is 0.03 eV.", "Up to 15 eV, the mean ε₂, smoothed, has peaks of 1.8 at 9.1 eV and 3.0 at 11.8 eV.", "The remaining notes are on the crystal's structure and ground state.", "The crystal lies 12 meV per atom above another structure of this formula, a measured one (COD 1533452) in space group P2_1/m."]}, "run_times": {"this_property": ["HSE06 single point with band energies (26 atoms, 18 k-points, bands at 1 k-point): 91 s on 16 vCPUs (AMD EPYC).", "r²SCAN single point with independent-particle optics, 2 runs (26 atoms, 45 k-points): 47 s (1 k-point for the optics, 70 empty bands) and 11 min (102 empty bands) on 4 vCPUs (AMD EPYC).", "Together these used 72 vCPU-minutes."]}}